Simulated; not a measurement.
{"formula": "Sc4SbAsTe2", "space_group": "P2/m", "property": "relaxed structure and formation energy", "method": {"name": "r²SCAN", "program": "dft", "known_error": "On compounds other than oxides and halides in our tests, it missed measured formation enthalpies by 0.06 eV per atom and volumes by 1.6% on average. Its competing phases and elements may have used any of our builds. Put on one zero, their energies agreed within 0.13 meV per atom in nine of ten, but about one magnetic run in fifty ended in another state."}, "notes": ["A learned potential took the relaxation's first steps, and DFT finished it. No distortion of lower symmetry was looked for, except any that an order of spins or orbitals brings, so the crystal may be unstable against one.", "The values with spin–orbit coupling rest on a further run, with no atom moved. All the others leave it out.", "The hull is built from a list of measured and predicted phases of these elements, in the same method. Most of those were relaxed by a learned potential and then loosely by DFT, which in a few left the potential's cell as it was.", "In our tests the cohesive energies of 22 transition metals missed by 0.4 eV per atom on average, and a compound carries its elements' errors in proportion.", "The states at the Fermi level are averaged over about 0.1 eV.", "A label such as Sc1 counts that element's sites, in the structure's order.", "Our list of phases has no other structure of this formula, so none was compared."], "values": {"formation_energy_eV_per_atom": -1.36, "energy_above_hull_meV_per_atom": 48, "cohesive_energy_eV_per_atom": 4.62, "band_gap_eV": 0.0, "states_at_fermi_level_per_eV_per_atom": 0.52, "unenhanced_sommerfeld_coefficient_mJ_per_K2_per_mol_of_atoms": 1.22, "density_g_per_cm3": 5.4, "volume_Å3_per_atom": 24.27, "magnetic_order": "none", "formation_energy_with_spin_orbit_eV_per_atom": -1.356, "band_gap_with_spin_orbit_eV": 0.0, "states_at_fermi_level_with_spin_orbit_per_eV_per_atom": 0.52, "dimensions_of_bonding": 3, "is_polar": false, "nearest_neighbours_Å": {"Sc–As": 2.72, "Sc–Sb": 2.86, "Sc–Te": 2.94}, "neighbours": {"Sc1": "2 As at 2.74 Å, 1 Sb at 2.87 Å, 3 Te (1 at 2.95 and 2 at 3.06 Å) and 1 Sc at 3.68 Å", "Sc2": "1 As at 2.72 Å, 2 Sb at 2.86 Å and 3 Te (2 at 2.94 and 1 at 3.07 Å) [ScAsTe₃, with angles of 86, 87, 93 and 178°]", "Sb": "6 Sc (4 at 2.86 and 2 at 2.87 Å) [octahedron, angles 84 to 96°]", "As": "6 Sc (2 at 2.72 and 4 at 2.74 Å)", "Te1": "6 Sc (4 at 3.06 and 2 at 3.07 Å)", "Te2": "6 Sc (4 at 2.94 and 2 at 2.95 Å)"}, "lowest_mixture_of_other_formulas": [{"formula": "Sc2AsTe", "space_group": "P6_3/mmc", "share_of_atoms": 0.5, "formation_energy_eV_per_atom": -1.547, "structure_is_by_analogy": true}, {"formula": "Sc2SbTe", "space_group": "P6_3/mmc", "share_of_atoms": 0.5, "formation_energy_eV_per_atom": -1.27, "structure_is_by_analogy": true}], "energy_above_that_mixture_meV_per_atom": 48}, "structure": {"cell": {"a": 7.087, "b": 4.067, "c": 7.134, "beta": 109.21}, "sites": [["Sc", "2m", 0.2734, 0, 0.7801], ["Sc", "2n", 0.2577, 0.5, 0.2278], ["Sb", "1a", 0, 0, 0], ["As", "1e", 0.5, 0.5, 0], ["Te", "1f", 0, 0.5, 0.5], ["Te", "1g", 0.5, 0, 0.5]], "relaxed_in": "r²SCAN", "before_relaxation": {"source": "a calculated one from the Alexandria database", "space_group": "P2/m", "cell": {"a": 7.097, "b": 4.075, "c": 7.145, "beta": 109.21}, "sites": [["Sc", "2m", 0.2737, 0, 0.7801], ["Sc", "2n", 0.2585, 0.5, 0.2284], ["Sb", "1a", 0, 0, 0], ["As", "1e", 0.5, 0.5, 0], ["Te", "1f", 0, 0.5, 0.5], ["Te", "1g", 0.5, 0, 0.5]]}}, "notes_on_the_results": {"notes": ["Through its 2 As and 3 Te, Sc1 shares edges with 8 Sc, and corners with 9 Sc (Sc–As/Te–Sc 88 to 180°). Through its 1 As and 3 Te, Sc2 shares edges with 5 Sc, and corners with 10 Sc (Sc–As/Te–Sc 87 to 180°). That count leaves out Sb.", "The formation energy is relative to hcp Sc (ferromagnetic in r²SCAN, unlike the real metal; the moments lower that metal by about 40 meV per Sc atom), rhombohedral Sb, black As (not its usual form) and trigonal Te.", "No lower state came from starting with parallel or opposed spins."]}, "run_times": {"relaxation_and_ground_state": ["The learned potential PET-MAD, first guess at the structure, which DFT may not use (8 atoms): 10 s on 4 vCPUs (AMD EPYC).", "r²SCAN single point, 8 runs (8 atoms): from 12 s (168 k-points, light settings) to 28 s (168 k-points, spin-polarised, light settings) on 4 vCPUs (AMD EPYC), summing to 2.9 min.", "r²SCAN single point, 3 runs: from 10 s to 11 s (both of those: 16 atoms, 84 k-points, spin-polarised, light settings) on 16 vCPUs (AMD EPYC), summing to 32 s.", "r²SCAN relaxation (8 atoms, 224 k-points, 5 steps): 16 s on 16 vCPUs (AMD EPYC).", "r²SCAN single point with band energies (8 atoms, 240 k-points, bands at 324 k-points): 10 s on 16 vCPUs (AMD EPYC).", "r²SCAN single point with density of states (8 atoms, 96 k-points, 768-point k-mesh for the density of states): 10 s on 16 vCPUs (AMD EPYC).", "r²SCAN+SOC single point with density of states (8 atoms, 96 k-points, 768-point k-mesh for the density of states): 34 s on 16 vCPUs (AMD EPYC).", "Together these used 39 vCPU-minutes."]}}